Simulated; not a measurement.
{"formula": "Sc8Se3S4", "space_group": "C2/m", "property": "plasma frequency and Fermi velocity", "method": {"name": "r²SCAN", "program": "The DFT code and BoltzTraP2 26.3.1", "known_error": "In our tests on 28 metals, its plasma frequencies missed the measured ones by 13% in the median and were mostly too high, most of all in the magnets Fe and FeSn, at 1.7 and 2.6 times the measured."}, "notes": ["BoltzTraP2 interpolated the bands from 1478 irreducible k-points. The sums over the Fermi surface are at 300 K, without spin–orbit coupling. The plasma frequency is Drude's, unscreened. All electrons are taken to have one mean free path λ, which isn't calculated. Correlations that make electrons heavier are left out."], "structure": {"cell": {"a": 10.561, "b": 10.59, "c": 7.475, "beta": 135.01}, "sites": [["Sc", "4g", 0, 0.2639, 0], ["Sc", "4h", 0, 0.2592, 0.5], ["Sc", "4i", 0.266, 0, 0.0139], ["Sc", "4i", 0.2687, 0, 0.5204], ["Se", "2a", 0, 0, 0], ["Se", "4f", 0.25, 0.25, 0.5], ["S", "2b", 0, 0.5, 0], ["S", "2d", 0, 0.5, 0.5], ["S", "4e", 0.25, 0.25, 0]], "relaxed_in": "r²SCAN", "starting_structure": "a calculated one from the Alexandria database"}, "values": {"plasma_frequency_eV": 2.62, "rms_fermi_velocity_1e5_m_per_s": 3.38, "resistivity_times_mean_free_path_1e-16_ohm_m2": 26.7, "lowest_plasma_frequency_eV": 2.41, "highest_plasma_frequency_eV": 2.98, "resistivity_times_mean_free_path_along_best_axis_1e-16_ohm_m2": 20.8, "resistivity_times_mean_free_path_along_worst_axis_1e-16_ohm_m2": 32.7}, "ground_state": {"method": "r²SCAN", "program": "dft", "energy_above_hull_meV_per_atom": 71, "magnetic_order": "none"}, "notes_on_the_results": {"notes": ["The plasma frequency is 2.98 eV along c, 2.44 along b and 2.41 normal to the bc plane, with a root mean square of 2.62. On their own k-mesh, these sums have 0.45 states per eV and atom at the Fermi level.", "The resistivity times λ is 20.8 × 10⁻¹⁶ Ω m² along c, 29.5 along b and 32.7 normal to the bc plane, with a harmonic mean of 26.7."]}, "run_times": {"this_property": ["r²SCAN single point with band energies, 7 runs (15 atoms, 144 k-points): from 14 s (bands at 75 k-points) to 1.8 min (bands at 1,478 k-points) on 16 vCPUs (AMD EPYC), summing to 4.7 min.", "BoltzTraP2, band interpolation and Boltzmann transport, 4 runs (15 atoms, 7 bands): from 2 s (75 irreducible k-points) to 14 s (1,478 irreducible k-points) on 4 vCPUs (AMD EPYC), summing to 22 s.", "Together these used 76 vCPU-minutes."]}}